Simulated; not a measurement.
{"formula": "Mn4OF6", "space_group": "P6_3mc", "property": "altermagnetism and spin splitting", "method": {"name": "r²SCAN+U (U = 1.7 eV on Mn)", "program": "dft", "known_error": "Its classing of a given order agreed with a second analysis for all 137 antiferromagnets in our tests, and r²SCAN overstated the largest splitting by 40% in the one metal that we set against photoemission (Yang et al., arXiv:2405.12575)."}, "notes": ["These values belong to the calculated collinear order, which may well not be the real one, and another order would have others.", "The remaining notes are on the crystal's structure and ground state.", "In our tests on five chlorides and bromides, the gap in r²SCAN with a U was up to 1.5 eV too narrow. We have tested no fluoride, whose gap may be several eV too narrow.", "r²SCAN+U can choose the wrong magnetic order, or give one to a crystal that really has none."], "caution": "The crystal's structure or ground state is in some doubt; see the notes after the results.", "values": {"is_altermagnet": true, "largest_spin_moment_within_a_sphere_μB": 4.13, "wave_type": "d", "mean_splitting_in_the_top_1_eV_of_filled_states_eV": 0.006, "mean_splitting_in_the_bottom_1_eV_of_empty_states_eV": 0.033, "largest_splitting_in_those_filled_states_eV": 0.038, "is_clearly_below_other_sorts_of_order": null, "best_other_order_less_best_altermagnet_meV_per_magnetic_atom": 1.2}, "structure": {"cell": {"a": 7.32, "c": 5.52}, "sites": [["Mn", "2b", "1/3", "2/3", 0], ["Mn", "6c", 0.1842, 0.8158, 0.4785], ["O", "2b", "1/3", "2/3", 0.3526], ["F", "6c", 0.1295, 0.8705, 0.0861], ["F", "6c", 0.4591, 0.5409, 0.7552]], "relaxed_in": "r²SCAN+U (U = 1.7 eV on Mn)", "starting_structure": "a calculated one from the Alexandria database"}, "ground_state": {"method": "r²SCAN+U", "program": "dft", "energy_above_hull_meV_per_atom": 53, "magnetic_order": "antiferromagnetic"}, "notes_on_the_results": {"notes": ["In the calculated order, spins are opposed in 2/3 of the Mn1–Mn2 pairs at 3.25 Å and in 2/3 of the Mn2–Mn2 pairs at 3.28 Å. An element's sites are numbered as they come in the structure. The real crystal's pattern can be another.", "It is an altermagnet, of d-wave type. No translation or inversion takes one spin's atoms to the other's, but a twofold screw rotation does. So the two spins' bands are split, with a sign that changes across two surfaces through Γ. Of the orders that were searched, the best that isn't an altermagnet lies 1.2 meV per Mn higher. That compares the best order of each sort on the structure and k-points of the search's rougher runs, and so leaves out what each gains by relaxing. An order that alternates from cell to cell is no altermagnet. For each of the 5 distinct ways to double the cell, the one that is most like this order was also run, with no atom moved from this order's own relaxed structure. The lowest of those, which alternates across the (100) planes, lies 1.9 meV per Mn higher. The energy that is given for the best other order counts the lowest of the doubled cells too.", "The splittings leave out spin–orbit coupling, and are between each band and the same band of the other spin at its k-point. A mean splitting is over a mesh of 251 k-points that is skewed to keep off the planes where symmetry allows no splitting. The largest splitting found in the top 1 eV of the filled states is 0.038 eV, between −0.50 and −0.46 eV from the valence top, at a point near k = (0.25, 0.06, 0.3). Bands are paired in order of energy, which understates a splitting where they cross. Here k is in the reciprocal axes of the conventional cell.", "The remaining notes are on the crystal's structure and ground state.", "Another structure of this formula, one from the Materials Project in space group P4_2/nmc, lies 49 meV per atom below the crystal.", "In its magnetic order, a distortion strains the crystal by up to 0.3% and shifts atoms by up to 0.01 Å, which is averaged out in the structure that is given."]}, "run_times": {"this_property": ["r²SCAN+U single point with band energies (22 atoms, 175 k-points, bands at 125 k-points, spin-polarised): 55 s on 16 vCPUs (Intel Xeon).", "r²SCAN+U single point, 6 runs (spin-polarised): from 34 s to 93 s (both of those: 44 atoms, 48 k-points) on 16 vCPUs, summing to 6.0 min.", "Together these used 1.8 vCPU-hours."]}}